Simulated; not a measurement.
{"formula": "C3Se2Cl4", "space_group": "P2_1/m", "property": "band gap", "method": {"name": "HSE06, without phonons or spin–orbit coupling, but for the values that name the coupling", "program": "dft", "known_error": ""}, "notes": ["HSE06's band edges were sought on its k-mesh, at points where the ground state's bands lie at or near their edges, and where its own levels pointed to a narrower gap. So a place that symmetry doesn't fix is usually taken from those bands, and is only rough.", "Coordinates of k are in the reciprocal axes of the conventional cell."], "values": {"band_gap_eV": 2.52, "gap_type": "indirect", "valence_top_at": "near k = (0.12, 0.4, 0.4)", "conduction_bottom_at": "zone-boundary point k = (0.5, 0, −0.5)", "least_direct_gap_eV": 2.62, "least_direct_gap_at": "near k = (0.01, 0.36, −0.5)", "band_gap_with_spin_orbit_eV": 2.51}, "structure": {"cell": {"a": 5.323, "b": 8.58, "c": 8.321, "beta": 91.19}, "sites": [["C", "2e", 0.1192, 0.25, 0.3253], ["C", "4f", 0.0213, 0.1103, 0.2661], ["Se", "4f", 0.248, 0.6136, 0.879], ["Cl", "2e", 0.3349, 0.25, 0.9028], ["Cl", "2e", 0.3554, 0.25, 0.4687], ["Cl", "4f", 0.1521, 0.5616, 0.318]], "relaxed_in": "r²SCAN+rVV10", "starting_structure": "a calculated one from the Materials Cloud three-dimensional crystals database, as copied in the data set Massive Atomic Diversity"}, "ground_state": {"method": "r²SCAN+rVV10", "program": "dft", "energy_above_hull_meV_per_atom": 258, "band_gap_eV": 1.88, "magnetic_order": "none"}, "notes_on_the_results": {"notes": ["The gap with spin–orbit coupling is HSE06's, less the 0.01 eV that the coupling takes from the gap in r²SCAN on this structure."]}, "run_times": {"this_property": ["HSE06 single point with band energies (18 atoms, 36 k-points, bands at 9 k-points): 55 s on 16 vCPUs (Intel Xeon).", "r²SCAN single point (18 atoms, 24 k-points): 13 s on 4 vCPUs (Intel Xeon).", "r²SCAN single point (18 atoms, 112 k-points): 12 s on 16 vCPUs (Intel Xeon).", "r²SCAN single point with band energies, 3 runs (18 atoms, 24 k-points): from 13 s (bands at 55 k-points) to 16 s (bands at 56 k-points) on 16 vCPUs (Intel Xeon), summing to 43 s.", "r²SCAN+SOC single point with band energies (18 atoms, 24 k-points, with a search for the band edges over many further k-points): 27 s on 16 vCPUs (Intel Xeon).", "Together these used 37 vCPU-minutes.", "Of these, the runs added for a study of the band edges with spin–orbit coupling (methods run: r²SCAN, r²SCAN+SOC) used 23 vCPU-minutes.", "A calculation may also rest on runs that weren't added for it."]}}